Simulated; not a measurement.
{"formula": "C24H30N6O6S4", "space_group": "P-1", "property": "spin–orbit splittings at the band edges", "method": {"name": "r²SCAN with spin–orbit coupling", "program": "dft", "known_error": "In our tests on 11 semiconductors with no atom heavier than tellurium, r²SCAN's split-off energies were typically 5% under the measured ones (in Carrier and Wei, arXiv:cond-mat/0403409), while its gaps are usually too narrow, and its spin splittings have had only one test against measurement (Sakano et al., arXiv:1205.3005)."}, "notes": ["The bands, and so the gap, were made self-consistent with spin–orbit coupling, with no atom moved.", "The crystal has an inversion, which with time reversal keeps every level twofold, so no band's spins are split.", "Coordinates of k are in the reciprocal axes of the conventional cell.", "The remaining notes are on the crystal's structure and ground state.", "In a crystal of molecules, the gap in r²SCAN+rVV10 was typically 35 to 45% narrower than by G₀W₀ in our tests."], "values": {"r²SCAN_gap_without_the_coupling_eV": 2.91, "r²SCAN_gap_with_the_coupling_eV": 2.91, "valence_top_at": "Γ", "conduction_bottom_at": "zone-boundary point k = (0.5, 0, 0)", "valence_spin_splitting_meV": 0, "valence_spin_splitting_coefficient_α_eV_Å": 0, "conduction_spin_splitting_meV": 0, "conduction_spin_splitting_coefficient_α_eV_Å": 0}, "structure": {"cell": {"a": 6.058, "b": 7.22, "c": 15.892, "alpha": 96.37, "beta": 92.34, "gamma": 94.37}, "sites": [["C", "2i", 0.0026, 0.4899, 0.4544], ["C", "2i", 0.0371, 0.2532, 0.086], ["C", "2i", 0.1133, 0.4223, 0.316], ["C", "2i", 0.0921, 0.519, 0.7001], ["C", "2i", 0.1679, 0.4283, 0.4036], ["C", "2i", 0.2325, 0.0357, 0.7322], ["C", "2i", 0.2808, 0.9594, 0.6517], ["C", "2i", 0.35, 0.8895, 0.3292], ["C", "2i", 0.3944, 0.1507, 0.7813], ["C", "2i", 0.3955, 0.8129, 0.2486], ["C", "2i", 0.4675, 0.0711, 0.4699], ["C", "2i", 0.4886, -0.0032, 0.6198], ["H", "2i", 0.0313, 0.5351, 0.0838], ["H", "2i", 0.0904, 0.981, 0.091], ["H", "2i", 0.07, 0.0079, 0.7563], ["H", "2i", 0.1777, 0.5103, 0.7603], ["H", "2i", 0.1542, 0.8706, 0.6128], ["H", "2i", 0.2222, 0.3766, 0.2668], ["H", "2i", 0.1879, 0.8582, 0.3535], ["H", "2i", 0.2573, 0.9077, 0.9282], ["H", "2i", 0.276, 0.667, 0.9132], ["H", "2i", 0.2949, 0.4565, 0.0917], ["H", "2i", 0.2689, 0.7246, 0.2097], ["H", "2i", 0.3164, 0.1207, 0.0647], ["H", "2i", 0.3243, 0.39, 0.4288], ["H", "2i", 0.2919, 0.0927, 0.4762], ["H", "2i", 0.4374, 0.7951, 0.5098], ["O", "2i", 0.0954, 0.2299, 0.8895], ["O", "2i", 0.4181, 0.4504, 0.8885], ["O", "2i", 0.455, 0.1516, 0.9441], ["N", "2i", 0.1278, 0.4261, 0.0846], ["N", "2i", 0.1653, 0.1112, 0.0892], ["N", "2i", 0.182, 0.7775, 0.9128], ["S", "2i", 0.2193, 0.4557, 0.6082], ["S", "2i", 0.3369, 0.2523, 0.8835]], "relaxed_in": "r²SCAN+rVV10", "starting_structure": "a measured one from the Crystallography Open Database"}, "ground_state": {"method": "r²SCAN+rVV10", "program": "dft", "energy_above_hull_meV_per_atom": 154, "magnetic_order": "none"}, "notes_on_the_results": {"notes": ["Without the coupling, neither edge is a threefold level that lies clear of the other bands, so no split-off energy is given."]}, "run_times": {"this_property": ["r²SCAN single point, 2 runs (70 atoms): 13 s (16 k-points) and 39 s (60 k-points) on 16 vCPUs (Intel Xeon).", "r²SCAN single point with band energies, 2 runs (70 atoms, 16 k-points): 27 s (bands at 30 k-points) and 48 s (bands at 61 k-points) on 16 vCPUs (Intel Xeon).", "r²SCAN+SOC single point with band energies (70 atoms, 16 k-points, with a search for the band edges over many further k-points): 71 s on 16 vCPUs (Intel Xeon).", "Together these used 53 vCPU-minutes."]}}